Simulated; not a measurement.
{"material": "amorphous SiO₂/largely crystalline HfO₂ with an oxide layer of 75% Nd and 25% Sr", "family": "dipole layers between amorphous silica and largely crystalline hafnia", "design": {"dopant": "Nd", "codopant": "Sr", "share": 25}, "added_cations_1e14_per_cm2": {"Nd": 5.44, "Sr": 1.81}, "method": "Learned potentials made this structure. NEP89 quenched the two films, and PET-MAD relaxed them, and then, with every mass set to 25 u, melted the middle of the stack at 5000 K, held it at 3200 K for 4.5 ps, cooled it to 1400 K in 9 ps and then to 100 K, and relaxed it. r²SCAN in our DFT code at 500 eV (PAW, Γ point, dipole correction) then relaxed it for up to 12 steps, towards 0.12 eV/Å. Atoms tagged 0 stayed where the potentials put them, and those tagged 2 moved as one body. The undoped stacks' and crystalline oxides' values were calculated beforehand in our DFT code, with the same PAW files. A threshold shift is the vacuum step of a blank, which is the same stack with a layer of HfO₂, less this stack's. The learned potential is poor for open 4f shells, so it melted La in place of Nd, and only the DFT relaxation tells the two apart. There Nd is trivalent, with its 4f electrons held in the core, so their levels are left out of the gap.", "check_against_measurements": "This method missed its check: for six elements, differences between mean shifts were 0.32 V off, where 0.25 was allowed and predicting no change gives 0.44. That supports a large change's direction, and not its size. The other quantities are unchecked. No measured shift was compared for Nd. Measured with Sr alone, in other stacks: the most negative of five caps of unknown dose (Kirsch et al., Applied Physics Letters, 2008), whose shifts were 0.25 to 0.6 V in size (Sivasubramani et al., VLSI Symposium 2007).", "limits": "There is no silicon channel, gate metal or fixed charge, and the layer was put at the interface by hand. The potentials have no explicit long-range electrostatics. PET-MAD's energies favour large dipoles more than r²SCAN's do, so it probably exaggerates differences between layers. The slab's free faces can set its gap. The melt's height is fixed by an assumed volume for each oxide, which the added thickness mostly repeats.", "note": "This is one small glass. Its step scatters from glass to glass by 0.6 to 1.2 V, depending on the layer, so only the mean of many is a prediction. A state's shares are as our DFT code divides it among the atoms, and another division would give other shares.", "caution": "Some of these results are doubtful; see the notes after them.", "zero_of_the_shifts": "The blank only adds HfO₂ to HfO₂, which should shift nothing, yet its vacuum step lies 0.26 ± 0.05 V from that of the stack with no layer, for an unknown cause. So the zero of these shifts is unsure by about that much, and those from the blank were mostly more negative than the measured ones.", "threshold_shift_of_all_cells_V": {"mean": -0.916, "standard_error": 0.079, "cells": 127, "mean_from_the_stack_with_no_layer": -0.652}, "r2SCAN": {"vacuum_step_hafnia_less_silica_eV": -1.122, "slab_gap_eV": 4.153, "highest_filled_state_shares": {"O": 0.95, "Si": 0.02, "Hf": 0.0, "Nd": 0.02, "Sr": 0.0}, "lowest_empty_state_shares": {"O": 0.4, "Si": 0.0, "Hf": 0.57, "Nd": 0.03, "Sr": 0.0}, "threshold_shift_V": -0.74, "largest_force_left_eV_per_angstrom": 0.083, "dopants": {"Nd": {"effective_coordination_number": 5.43, "oxygen_bond_angstrom": 2.382, "share_of_its_oxygens_on_Si": 0.57, "share_of_its_oxygens_on_Hf": 0.46}, "Sr": {"effective_coordination_number": 5.46, "oxygen_bond_angstrom": 2.6, "share_of_its_oxygens_on_Si": 0.64, "share_of_its_oxygens_on_Hf": 0.55}}, "Si_O_Si_bridges": 41, "oxygens_on_one_Si": 14, "O_O_bonds": 0}, "structure_from_the_learned_potentials": {"cell_angstrom": [10.5, 10.5, 29.0], "elements": "O O O O Si O Si O O O O O Si O O Si Si Si O Si Si O O O Si O Si O O Si O O O Si O O O O O Si Si O O Si O O O O O Si Si O O O O O O Si Si O Si O O O Si Si O O Si O O Si O Hf Hf O O O O O O O O O O O O Hf O O Hf Hf O O O Hf Hf O O Hf O Hf Hf O Hf Hf Hf Hf O O Hf O Hf O O O O O O O O O O Hf O O O O Hf Hf Hf Hf O O O O Hf O Hf O O Hf O O Nd O Sr O O Nd O O O Nd Nd O O O Nd Sr O Nd O", "tags": "0100111100100001010001101111000100100000111011001000101111110001101011012121122222111221122212221112111211211122221211112111212221121222222121111111111111111111111", "positions_angstrom": [[7.958, 3.794, 7.609], [6.357, 8.704, 9.956], [5.118, 6.359, 5.309], [9.864, 5.05, 6.058], [3.127, 9.114, 9.625], [0.849, 3.474, 9.947], [4.445, 3.758, 10.322], [10.234, 9.069, 17.995], [9.252, 0.925, 7.76], [0.346, 1.408, 5.627], [4.29, 5.239, 10.926], [6.62, 9.999, 7.623], [1.799, 3.466, 8.571], [5.679, 4.941, 7.398], [5.818, 0.955, 5.45], [0.549, 9.59, 10.817], [1.825, 1.175, 6.305], [7.167, 7.819, 11.04], [1.164, 7.209, 6.516], [4.845, 2.131, 6.001], [5.746, 4.946, 5.765], [5.984, 3.606, 9.685], [10.343, 0.217, 9.95], [1.703, 10.051, 6.31], [3.976, 1.986, 13.048], [9.445, 8.185, 14.218], [8.595, 4.072, 13.37], [0.226, 8.082, 10.27], [5.318, 7.782, 7.638], [0.31, 5.913, 7.09], [3.46, 8.271, 5.964], [4.386, 2.645, 11.554], [8.858, 8.914, 8.789], [5.643, 9.071, 8.572], [5.114, 0.858, 13.283], [2.117, 8.838, 8.389], [7.311, 4.863, 5.3], [4.976, 3.59, 5.249], [1.847, 2.175, 7.593], [2.095, 8.552, 6.791], [9.474, 7.544, 9.365], [9.548, 3.844, 12.056], [5.99, 6.982, 11.778], [9.296, 1.217, 6.131], [0.719, 5.817, 11.481], [3.332, 3.568, 9.166], [4.357, 10.012, 8.89], [9.771, 6.56, 8.115], [8.3, 6.908, 10.32], [6.4, 3.652, 8.082], [5.002, 7.804, 6.038], [8.697, 2.614, 5.555], [7.983, 5.524, 13.744], [8.28, 0.032, 5.581], [7.782, 0.673, 9.931], [3.178, 0.775, 15.771], [3.695, 6.834, 12.947], [8.962, 0.047, 9.067], [9.034, 9.339, 13.194], [3.781, 7.804, 10.368], [6.719, 10.214, 5.986], [3.318, 1.574, 5.727], [5.481, 2.404, 7.511], [2.263, 9.262, 14.387], [2.074, 0.337, 14.58], [8.514, 4.124, 6.112], [2.176, 9.78, 10.777], [6.064, 8.851, 5.361], [0.595, 4.223, 11.43], [10.474, 9.578, 12.35], [1.253, 4.799, 7.822], [4.368, 6.749, 11.497], [6.42, 2.386, 21.928], [8.928, 9.39, 19.541], [7.884, 2.384, 23.32], [2.632, 0.761, 19.362], [10.357, 4.178, 20.04], [1.167, 5.887, 21.931], [1.167, 9.391, 21.927], [1.17, 2.39, 21.937], [9.142, 9.4, 21.73], [3.931, 7.64, 23.686], [5.945, 3.796, 16.214], [7.614, 2.296, 17.911], [7.66, 5.777, 17.808], [6.737, 4.132, 23.75], [3.894, 9.401, 21.731], [6.336, 0.57, 18.393], [5.891, 0.953, 16.267], [3.929, 4.138, 23.697], [5.307, 7.635, 22.221], [7.889, 5.884, 23.319], [2.53, 4.006, 19.741], [1.492, 7.639, 23.74], [9.145, 2.388, 21.738], [5.301, 0.637, 22.22], [6.348, 4.187, 18.285], [2.386, 9.046, 17.935], [10.276, 0.638, 19.947], [0.051, 0.64, 22.222], [5.07, 0.592, 20.074], [6.341, 7.627, 18.08], [3.671, 9.345, 19.548], [6.742, 7.635, 23.746], [3.747, 5.923, 19.621], [4.367, 2.429, 16.212], [7.889, 9.388, 23.316], [3.706, 2.373, 19.743], [7.788, 0.657, 19.826], [6.307, 7.469, 16.049], [2.639, 5.887, 23.316], [6.416, 9.386, 21.931], [2.638, 2.388, 23.325], [9.177, 4.139, 23.694], [2.523, 3.225, 16.968], [1.485, 0.637, 23.749], [0.702, 0.994, 15.17], [7.546, 9.481, 17.94], [0.658, 5.84, 14.918], [5.083, 4.165, 20.064], [9.176, 0.636, 23.695], [10.288, 7.588, 20.115], [2.314, 5.962, 18.119], [8.908, 5.857, 19.566], [6.734, 0.637, 23.746], [2.523, 7.645, 20.041], [3.927, 0.64, 23.693], [1.488, 4.141, 23.751], [0.054, 7.64, 22.218], [9.026, 2.352, 19.543], [1.131, 7.595, 18.57], [0.053, 4.136, 22.226], [7.798, 7.592, 19.614], [9.144, 5.89, 21.734], [9.181, 7.641, 23.687], [3.896, 5.885, 21.734], [2.638, 9.392, 23.315], [3.894, 2.392, 21.739], [5.301, 4.133, 22.225], [10.301, 5.908, 17.998], [6.418, 5.883, 21.934], [1.133, 4.249, 18.334], [5.041, 7.653, 19.983], [5.036, 9.368, 18.019], [7.937, 1.874, 15.531], [8.372, 0.221, 13.711], [4.758, 9.388, 15.41], [7.816, 4.106, 19.74], [7.874, 8.864, 12.076], [1.27, 3.51, 14.689], [1.63, 3.637, 12.523], [7.366, 2.988, 13.337], [9.373, 3.632, 14.781], [6.953, 1.2, 11.886], [1.274, 7.243, 13.239], [5.114, 5.866, 18.128], [4.026, 3.139, 14.245], [2.522, 1.252, 13.266], [1.073, 0.513, 17.637], [5.603, 5.524, 14.445], [10.36, 2.648, 17.93], [9.013, 6.403, 15.715], [4.971, 2.405, 18.196]]}, "structure_after_r2SCAN": {"cell_angstrom": [10.5, 10.5, 29.0], "elements": "O O O O Si O Si O O O O O Si O O Si Si Si O Si Si O O O Si O Si O O Si O O O Si O O O O O Si Si O O Si O O O O O Si Si O O O O O O Si Si O Si O O O Si Si O O Si O O Si O Hf Hf O O O O O O O O O O O O Hf O O Hf Hf O O O Hf Hf O O Hf O Hf Hf O Hf Hf Hf Hf O O Hf O Hf O O O O O O O O O O Hf O O O O Hf Hf Hf Hf O O O O Hf O Hf O O Hf O O Nd O Sr O O Nd O O O Nd Nd O O O Nd Sr O Nd O", "tags": "0100111100100001010001101111000100100000111011001000101111110001101011012121122222111221122212221112111211211122221211112111212221121222222121111111111111111111111", "positions_angstrom": [[7.958, 3.794, 7.609], [6.361, 8.704, 9.962], [5.118, 6.359, 5.309], [9.864, 5.05, 6.058], [3.14, 9.099, 9.613], [0.858, 3.318, 9.873], [4.446, 3.754, 10.213], [10.447, 8.655, 17.418], [9.252, 0.925, 7.76], [0.346, 1.408, 5.627], [4.298, 5.184, 10.94], [6.62, 9.999, 7.623], [1.799, 3.466, 8.571], [5.679, 4.941, 7.398], [5.818, 0.955, 5.45], [0.582, 9.587, 10.779], [1.825, 1.175, 6.305], [7.183, 7.733, 10.965], [1.164, 7.209, 6.516], [4.845, 2.131, 6.001], [5.746, 4.946, 5.765], [6.0, 3.667, 9.659], [10.362, 0.212, 9.922], [1.703, 10.051, 6.31], [3.907, 1.787, 12.662], [9.619, 7.816, 13.954], [8.665, 3.775, 13.11], [0.245, 8.078, 10.249], [5.318, 7.782, 7.638], [0.31, 5.913, 7.09], [3.46, 8.271, 5.964], [4.286, 2.508, 11.249], [8.858, 8.914, 8.789], [5.643, 9.071, 8.572], [4.948, 0.56, 12.833], [2.117, 8.838, 8.389], [7.311, 4.863, 5.3], [4.976, 3.59, 5.249], [1.847, 2.175, 7.593], [2.095, 8.552, 6.791], [9.493, 7.541, 9.352], [9.702, 3.601, 11.889], [6.012, 6.922, 11.719], [9.296, 1.217, 6.131], [0.635, 5.742, 11.208], [3.344, 3.684, 9.046], [4.357, 10.012, 8.89], [9.771, 6.56, 8.115], [8.306, 6.843, 10.244], [6.4, 3.652, 8.082], [5.002, 7.804, 6.038], [8.697, 2.614, 5.555], [7.989, 5.203, 13.407], [8.28, 0.032, 5.581], [7.769, 0.663, 9.902], [3.267, 0.424, 15.324], [3.749, 6.803, 12.912], [8.966, 0.05, 9.066], [9.153, 9.087, 13.122], [3.787, 7.767, 10.337], [6.719, 10.214, 5.986], [3.318, 1.574, 5.727], [5.481, 2.404, 7.511], [2.228, 9.034, 13.939], [2.082, 0.099, 14.181], [8.514, 4.124, 6.112], [2.202, 9.783, 10.747], [6.064, 8.851, 5.361], [0.658, 4.149, 11.282], [10.503, 9.564, 12.296], [1.253, 4.799, 7.822], [4.392, 6.708, 11.45], [6.692, 1.943, 21.351], [9.157, 8.95, 18.979], [8.156, 1.941, 22.743], [2.851, 0.326, 18.82], [10.597, 3.73, 19.495], [1.438, 5.443, 21.354], [1.439, 8.948, 21.35], [1.441, 1.946, 21.36], [9.414, 8.956, 21.153], [4.202, 7.197, 23.109], [6.217, 3.346, 15.723], [7.766, 1.884, 17.486], [7.854, 5.373, 17.286], [7.009, 3.689, 23.173], [4.166, 8.958, 21.154], [6.543, 0.122, 17.854], [6.076, 0.534, 15.733], [4.201, 3.695, 23.12], [5.578, 7.192, 21.644], [8.161, 5.44, 22.742], [2.754, 3.598, 19.214], [1.764, 7.196, 23.162], [9.417, 1.944, 21.161], [5.572, 0.194, 21.643], [6.56, 3.763, 17.781], [2.613, 8.63, 17.338], [10.529, 0.207, 19.359], [0.323, 0.196, 21.645], [5.296, 0.162, 19.513], [6.544, 7.213, 17.571], [3.877, 8.93, 18.982], [7.014, 7.191, 23.169], [3.958, 5.491, 19.052], [4.603, 1.988, 15.7], [8.161, 8.945, 22.739], [3.902, 1.949, 19.192], [8.024, 0.202, 19.286], [6.439, 7.097, 15.574], [2.911, 5.443, 22.739], [6.688, 8.943, 21.354], [2.909, 1.945, 22.748], [9.448, 3.695, 23.116], [2.676, 2.826, 16.488], [1.757, 0.193, 23.172], [0.744, 0.74, 14.866], [7.752, 9.035, 17.419], [0.863, 5.526, 14.645], [5.315, 3.73, 19.508], [9.448, 0.193, 23.118], [10.548, 7.157, 19.535], [2.52, 5.525, 17.556], [9.141, 5.438, 19.027], [7.006, 0.194, 23.168], [2.752, 7.222, 19.446], [4.199, 0.196, 23.116], [1.76, 3.697, 23.174], [0.326, 7.196, 21.641], [9.242, 1.922, 19.016], [1.361, 7.177, 17.967], [0.325, 3.693, 21.648], [8.039, 7.162, 19.089], [9.416, 5.446, 21.157], [9.453, 7.197, 23.11], [4.168, 5.441, 21.157], [2.91, 8.948, 22.738], [4.166, 1.948, 21.162], [5.573, 3.69, 21.648], [10.495, 5.47, 17.449], [6.69, 5.439, 21.357], [1.345, 3.822, 17.807], [5.275, 7.214, 19.409], [5.234, 8.954, 17.474], [8.215, 1.63, 15.256], [8.436, -0.128, 13.766], [4.713, 8.921, 14.966], [8.055, 3.698, 19.214], [7.933, 8.755, 11.999], [1.375, 3.212, 14.379], [1.834, 3.734, 12.308], [7.563, 2.573, 13.08], [9.478, 3.477, 14.548], [7.026, 0.683, 11.938], [1.346, 6.976, 13.018], [5.297, 5.42, 17.553], [4.077, 2.882, 13.892], [2.407, 1.147, 12.928], [1.249, 0.097, 17.176], [5.655, 5.222, 14.166], [10.51, 2.22, 17.373], [9.17, 5.96, 15.315], [5.158, 1.988, 17.662]]}, "notes_on_the_results": {"known_limit": "Where our DFT code holds a lanthanide's 4f shell in the core, it uses pslibrary's PAW files with an added f projector. That projector was set by agreement with VASP, so a repeat in VASP isn't wholly independent. "}, "run_times": ["melt and quench of 2 cells with the learned potential PET-MAD, 64 runs (163 atoms): 2,033 to 6,012 s each on 4 vCPUs (AMD EPYC, Intel Xeon).", "r²SCAN relaxation in our DFT code, 127 runs (163 atoms): 137 to 803 s each on 16 vCPUs (AMD EPYC, Intel Xeon).", "HSE06 single point in our DFT code, 4 runs (163 atoms): 498 to 912 s each on 16 vCPUs (AMD EPYC, Intel Xeon)."]}